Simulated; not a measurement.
{"guest": "Zn", "face": "TaSi₂(10-12)", "about": "Zn in place of Si, from the face inwards. That bears on whether it gathers at the face of a growing film of TaSi2, or is buried in it. The face was cut from the crystal with a = 4.80, c = 6.59 Å, with Si outermost.", "method": "Plane-wave PAW DFT in VASP 6.6.1, with its usual datasets at 450 eV. rev-vdW-DF2 made the structures, from the proposals of the learned potential PET-MAD. RPBE, BEEF-vdW and r²SCAN+rVV10 are single points on those, with all lengths scaled to each one's own lattice. The face is an ideal one, in a small cell with no other defect, and energies are electronic unless they say otherwise. The slab is Ta24Si52, 10.2 Å thick with its lowest 24 atoms held, in a cell of 1.02 nm² by 23.9 Å. Its k-mesh is 2×2 shifted for structures and 4×3 shifted for energies, which are extrapolated from a Gaussian smearing of 0.2 eV, and have a dipole correction. The slab's runs have no spin, and each state was tested for a magnet from one start in rev-vdW-DF2. As the clean slab relaxed, an atom moved by 0.37 Å from the ideal cut. Against rev-vdW-DF2's, lengths are +0.6% in RPBE, +0.0% in BEEF-vdW, -0.5% in r²SCAN+rVV10. The guest is counted from solid Zn, and the atom that it replaces from solid Si, which needn't be in equilibrium with this compound.", "search": "One Si atom was replaced in each of 4 of its planes. At each site, PET-MAD relaxed 32 starts up to 1.5 Å off the site, and DFT the lowest one or two that stayed within 2.4 Å of it and left the other atoms on theirs. Any structure in which whole planes of the film had slid was set aside, even if lower, since these values are for the unfaulted film. The guest may be lower between the atoms, on top of the face, or where a neighbour has filled the site, none of which is sought here, and nor is any barrier.", "known_errors": ["Our check against measurements, mostly quoted ones, had only lone atoms in pure metals, with no halogen and only two on a lattice site. It added the interstitials' zero-point energies. For the deepest H's energy against the enthalpy of solution in the bulk, in 14 cases (H), rev-vdW-DF2 was off by a mean 0.11 eV (24% of their mean size), and by 21% in the changes between them, which met our mark. The first figure is 42% in RPBE, 52% in BEEF-vdW and 23% in r²SCAN+rVV10. For the face's state against the deepest, beside the enthalpy of segregation, in 15 cases (C, S, Si and H), rev-vdW-DF2 was off by a mean 0.29 eV (23% of their mean size), and by 56% in the changes between them, which missed our mark. The first figure is 25% in RPBE, 25% in BEEF-vdW and 30% in r²SCAN+rVV10. Those on a lattice site were off by 0.70 eV (50%) and 0.75 eV (79%), against measurements that we had marked beforehand as weak.", "In random samples, the differences between a case's states and tops moved by a mean 0.01 eV (1% of their mean size) and at most 0.10 eV, in 174 cases, with two more k-points each way in rev-vdW-DF2. Lone atoms' formation energies then moved by a mean 0.01 eV (1% of their mean size) and at most 0.14 eV, in 171 cases. The Bader charges' grid wasn't tested.", "Our DFT code, a second code with its own datasets, differed on the energies between states and tops by a mean 0.02 eV (1% of their mean size) and at most 0.14 eV, in 122 cases, and in r²SCAN+rVV10 by a mean 0.02 eV (1% of their mean size) and at most 0.15 eV, in 122 cases. It didn't repeat the formation energies.", "On lattice sites, a larger slab moved those differences in rev-vdW-DF2 by a mean 0.11 eV (13% of their mean size) and at most 0.53 eV, in 18 cases, and the formation energies by a mean 0.09 eV (5% of their mean size) and at most 0.59 eV, in 20 cases.", "Between the atoms, a larger slab moved those differences in rev-vdW-DF2 by a mean 0.08 eV (4% of their mean size) and at most 0.37 eV, in 9 cases, and the formation energies by a mean 0.05 eV (4% of their mean size) and at most 0.20 eV, in 9 cases.", "With three times the starts, on the same potential, 1 of 119 states and 1 of 15 tops were new or over 0.05 eV lower."], "sites": [{"site_under_the_outermost_atoms_Å": 0.0, "the_guest_lies": "in the site", "formation_energy_eV": {"rev-vdW-DF2": 1.06, "RPBE": 1.04, "BEEF-vdW": 1.01, "r²SCAN+rVV10": 1.27, "range": "0.26 eV, 24% of their mean size", "signs": "agree"}, "energy_over_that_at_4.2_Å_eV": {"rev-vdW-DF2": 0.04, "RPBE": -0.01, "BEEF-vdW": -0.09, "r²SCAN+rVV10": 0.24, "range": "0.33 eV, of values near zero", "signs": "differ"}, "in_rev-vdW-DF2": {"move_off_the_site_Å": 0.23, "height_over_the_clean_face's_outermost_atoms_Å": 0.19, "nearest_neighbours_Å": {"Si": [2.63, 2.65], "Ta": [2.73, 2.77, 2.9]}, "bader_charge_e": -0.12, "largest_move_of_a_film_atom_Å": 0.07, "it_and_its_neighbours_Å": "Zn 0.00 0.00 0.19; Si -0.10 2.12 -1.36; Si -1.29 -1.00 -1.90; Ta 1.14 -2.04 -1.22; Ta 2.38 0.99 -0.80; Ta -2.53 0.99 -0.82"}}, {"site_under_the_outermost_atoms_Å": 0.4, "the_guest_lies": "in the site", "formation_energy_eV": {"rev-vdW-DF2": 0.63, "RPBE": 0.6, "BEEF-vdW": 0.58, "r²SCAN+rVV10": 0.77, "range": "0.19 eV, 29% of their mean size", "signs": "agree"}, "energy_over_that_at_4.2_Å_eV": {"rev-vdW-DF2": -0.38, "RPBE": -0.45, "BEEF-vdW": -0.52, "r²SCAN+rVV10": -0.26, "range": "0.26 eV, 65% of their mean size", "signs": "agree"}, "in_rev-vdW-DF2": {"move_off_the_site_Å": 0.23, "height_over_the_clean_face's_outermost_atoms_Å": -0.18, "nearest_neighbours_Å": {"Si": [2.62, 2.66, 3.18], "Ta": [2.79, 2.79, 2.92]}, "bader_charge_e": -0.09, "largest_move_of_a_film_atom_Å": 0.11, "it_and_its_neighbours_Å": "Zn 0.00 0.00 -0.18; Si 1.23 -0.98 -2.28; Si 0.08 1.98 -1.95; Ta -1.20 -2.08 -1.61; Ta -2.38 1.01 -1.25; Ta 2.52 1.00 -1.26; Si 1.23 2.92 0.01"}}, {"site_under_the_outermost_atoms_Å": 1.9, "the_guest_lies": "in the site", "formation_energy_eV": {"rev-vdW-DF2": 1.3, "RPBE": 1.35, "BEEF-vdW": 1.39, "r²SCAN+rVV10": 1.33, "range": "0.09 eV, 7% of their mean size", "signs": "agree"}, "energy_over_that_at_4.2_Å_eV": {"rev-vdW-DF2": 0.29, "RPBE": 0.3, "BEEF-vdW": 0.3, "r²SCAN+rVV10": 0.31, "range": "0.02 eV, 7% of their mean size", "signs": "agree"}, "in_rev-vdW-DF2": {"move_off_the_site_Å": 0.12, "height_over_the_clean_face's_outermost_atoms_Å": -2.0, "nearest_neighbours_Å": {"Si": [2.53, 2.55, 2.55, 2.75, 2.76], "Ta": [2.63, 2.68, 2.77, 2.78, 2.85]}, "bader_charge_e": -0.2, "largest_move_of_a_film_atom_Å": 0.1, "it_and_its_neighbours_Å": "Zn 0.00 0.00 -2.00; Si 1.17 1.00 0.01; Si -1.12 -1.90 -3.27; Si 0.06 -2.01 -0.43; Ta -1.21 1.94 -0.70; Ta 1.25 -0.85 -4.21; Si 2.34 1.13 -2.90; Si -2.36 1.14 -2.88; Ta -2.43 -1.06 -1.20; Ta 2.45 -1.05 -1.19; Ta 0.02 2.25 -3.75"}}, {"site_under_the_outermost_atoms_Å": 4.2, "the_guest_lies": "in the site", "formation_energy_eV": {"rev-vdW-DF2": 1.01, "RPBE": 1.05, "BEEF-vdW": 1.1, "r²SCAN+rVV10": 1.03, "range": "0.09 eV, 9% of their mean size", "signs": "agree"}, "in_rev-vdW-DF2": {"move_off_the_site_Å": 0.07, "height_over_the_clean_face's_outermost_atoms_Å": -4.11, "nearest_neighbours_Å": {"Si": [2.54, 2.58, 2.67, 2.71, 2.75], "Ta": [2.67, 2.7, 2.8, 2.82, 2.85]}, "bader_charge_e": -0.14, "largest_move_of_a_film_atom_Å": 0.13, "it_and_its_neighbours_Å": "Zn 0.00 0.00 -4.11; Si 0.07 2.39 -3.28; Si 1.18 -1.84 -5.48; Si 2.31 1.03 -4.98; Ta -0.03 0.28 -1.46; Ta -1.22 -0.86 -6.36; Si -0.06 -2.14 -2.46; Si -2.41 1.02 -4.97; Ta 2.43 -1.13 -3.28; Ta 0.00 2.18 -5.90; Ta -2.47 -1.13 -3.26"}}], "run_times": ["rev-vdW-DF2 single points on a crystal at several volumes in VASP, 3 runs (2 to 9 atoms): 395 to 716 s each on 16 vCPUs (AMD EPYC).", "RPBE single points on a crystal at several volumes in VASP, 3 runs (2 to 9 atoms): 23 to 119 s each on 16 vCPUs (AMD EPYC).", "BEEF-vdW single points on a crystal at several volumes in VASP, 3 runs (2 to 9 atoms): 263 to 758 s each on 16 vCPUs (AMD EPYC, Intel Xeon).", "r²SCAN+rVV10 single points on a crystal at several volumes in VASP, 3 runs (2 to 9 atoms): 166 to 454 s each on 16 vCPUs (AMD EPYC).", "a search with the learned potential PET-MAD, 5 runs (76 atoms): 53 to 86 s each on 16 vCPUs (AMD EPYC).", "rev-vdW-DF2 relaxation of a slab in VASP, with the learned potential PET-MAD choosing the steps, 6 runs (76 atoms): 544 to 896 s each on 16 vCPUs (AMD EPYC, Intel Xeon).", "rev-vdW-DF2 single point on a slab in VASP, with Bader's charges by critic2, 5 runs (76 atoms): 415 to 933 s each on 16 vCPUs (AMD EPYC).", "RPBE, BEEF-vdW and r²SCAN+rVV10 single points on a slab in VASP, 5 runs (76 atoms): 2,592 to 3,918 s each on 16 vCPUs (AMD EPYC).", "rev-vdW-DF2 test for spin in VASP, 5 runs (76 atoms): 637 to 1,219 s each on 16 vCPUs (Intel Xeon)."]}